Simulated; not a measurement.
{"formula": "NaF", "space_group": "Fm-3m", "property": "sound speeds, the Debye temperature, and rough estimates of the thermal conductivity", "method": {"name": "Christoffel's equation for sound, starting from the crystal as relaxed in BLYP", "program": "dft", "run_in": "BLYP", "by_quantity": ["Debye temperature, longitudinal speed of sound, transverse speed of sound: BLYP, from the elastic constants"], "in_general": "The elastic constants, from strained cells in the ground state's own method, give the speeds and the Debye temperature. Cahill's model gives the conductivity of a glass, and Slack's formula a rough one for the crystal, with no scattering calculated and the anharmonicity guessed from Poisson's ratio. In our test on 51 measured crystals, with r²SCAN's elastic constants, Slack's was typically off by a factor of 2.6, either way. The ground state's own program gives the stresses. Our own scripts fit the elastic constants to them, and apply the published formulas."}, "structure": {"cell": {"a": 4.714}, "sites": [["Na", "4a", 0, 0, 0], ["F", "4b", 0.5, 0.5, 0.5]], "relaxed_in": "BLYP", "starting_structure": "a measured one from the Crystallography Open Database"}, "values": {"longitudinal_sound_speed_of_a_polycrystal_in_km/s": 5.61, "shear_sound_speed_of_a_polycrystal_in_km/s": 3.33, "Debye_mean_of_the_sound_speeds_in_km/s": 3.68, "highest_sound_speed_in_any_direction_in_km/s": 5.76, "lowest_sound_speed_in_any_direction_in_km/s": 3.21, "acoustic_impedance_of_a_polycrystal_in_MRayl": 14.9, "Debye_temperature_from_the_elastic_constants_in_K": 465, "least_lattice_thermal_conductivity_at_300_K_by_Cahill's_model_in_W/(m_K)": 1.07, "lattice_thermal_conductivity_at_300_K_by_Slack's_formula_in_W/(m_K)": 17.3}, "notes_on_the_results": {"notes": ["Sound, from the elastic constants by the DFT code's BLYP: in a polycrystal 5.61 km/s lengthwise and 3.33 in shear, from a bulk modulus of 44.4 GPa, a shear modulus of 29.5 GPa and a density of 2.66 g/cm³. Its acoustic impedance is 14.9 MRayl.", "The three waves' speeds in km/s are 5.76, 3.21 and 3.21 along a. Over all directions they range from 3.21 to 5.76.", "Debye temperature: 465 K, from a mean speed of 3.68 km/s, which is over the single crystal's directions and weights the slowest waves most.", "Cahill's model gives 1.07 W/(m K) at 300 K for the conductivity that its lattice would have as a glass, which is roughly the least that it could have.", "Slack's formula gives 17 W/(m K) at 300 K, for 2 atoms in the primitive cell and a Grüneisen parameter of 1.40, which is only guessed from Poisson's ratio, 0.23. No scattering of phonons was calculated."]}, "run_times": {"this_calculation": ["BLYP relaxation in a fixed cell for the elastic constants, 2 runs (2 atoms, 9×9×9 k-mesh, 1 step): 1 s each on 4 vCPUs (Intel Xeon)."]}}